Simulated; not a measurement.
{"formula": "Na2SO4", "space_group": "Fddd", "property": "the electronic permittivity and Born charges in a chosen functional, on the same structure", "method": {"name": "the electrons' response, starting from the crystal as relaxed in r²SCAN", "program": "our DFT code", "settings": {"functional": "hse06"}, "run_in": "HSE06", "as_run": ["Our DFT code calculated the response to a field by perturbation theory in HSE06, on the structure from r²SCAN."], "by_quantity": ["birefringence: HSE06, on the structure from r²SCAN, of the electrons alone, at long wavelengths; in size", "electronic permittivity: HSE06, on the structure from r²SCAN", "refractive index: HSE06, on the structure from r²SCAN, of the electrons alone, at long wavelengths"], "in_general": "Perturbation theory in the chosen functional, with no U, gives the electrons' response to a uniform field, with local fields and exchange and correlation. The structure and magnetic order stay the ground state's, so a difference between functionals is the electrons' alone. Against about 20 crystals' measurements, the mean permittivity in PBEsol was typically 10% high, in r²SCAN 4% high and in HSE06 2% off, more at narrow gaps. Our DFT code, or in a repeat VASP, gives the permittivity and the Born charges, and our own scripts impose the crystal's symmetry and the charges' sum rule, and take square roots for the indices."}, "notes": ["Our DFT code calculated the response to a field by perturbation theory in HSE06, on the structure from r²SCAN."], "structure": {"origin_choice": 2, "cell": {"a": 5.856, "b": 9.732, "c": 12.267}, "sites": [["Na", "16f", 0.125, 0.44, 0.125], ["S", "8a", 0.125, 0.125, 0.125], ["O", "32h", 0.0213, 0.285, 0.4433]], "relaxed_in": "r²SCAN", "starting_structure": "a measured one from the Crystallography Open Database"}, "values": {"electronic_permittivity_in_HSE06": 2.15, "refractive_index_in_HSE06": 1.467, "birefringence_in_HSE06": 0.015}, "notes_on_the_results": {"notes": ["Electronic permittivity ε∞, with the ions held: 2.13 along a, 2.17 along b and 2.15 along c, with a mean of 2.15. Well below the gap and above the vibrations, the mean gives a refractive index of 1.467, and the birefringence is 0.015.", "Born charges in e, as means over directions: Na +1.11, S +3.21, O −1.36 (principal values −2.08, −1.05 and −0.95)."]}, "run_times": {"this_calculation": ["Our DFT code, HSE06 single point (14 atoms, 16 k-points): 11 s on 16 vCPUs (Intel Xeon).", "Our DFT code, HSE06 DFPT permittivity and Born charges with their ground state (14 atoms, 16 k-points): 89 s on 16 vCPUs (AMD EPYC).", "Together these used 27 vCPU-minutes."]}}